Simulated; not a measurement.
{"formula": "PuSe2IBr", "space_group": "P-1", "property": "magnetic ground state among collinear orders", "method": {"name": "r²SCAN+rVV10", "program": "dft", "known_error": "On compounds of Ce, Yb and the actinides in our tests, it told rightly whether a magnet has a net moment or is an antiferromagnet in 29 of 41, and gave moments to 30 of 43 that have no magnetic order."}, "notes": ["The moments are spins alone, and a site's is that within a sphere whose radius is about 0.4 of its atom's shortest bond.", "A label such as Se1 counts that element's sites, in the structure's order.", "The values with spin–orbit coupling rest on a further run, with no atom moved and the spins started along c. All the others leave it out. A small change in an actinide's spin doesn't show that the coupling matters little.", "A partly filled 5f shell has several states in r²SCAN, and a calculation can end in one that is up to 0.1 eV per atom above the lowest, with another gap and another ranking of the magnetic orders.", "The moments on plutonium are the spins alone, without the orbital moment, which opposes the spin and is usually as large or larger. The real moments on plutonium, and their order, may be quite different, or they may vanish. With five 5f electrons plutonium's real moment is about 1 μB at most, and with six it is zero, so a larger spin here doesn't mean a larger real moment.", "r²SCAN puts the filled 5f levels of plutonium too high and the empty ones too low, so the real gap may be much wider than r²SCAN's, as it was by 1.5 to 2 eV in our tests of three dioxides."], "caution": "Some of these results are doubtful; see the notes after them.", "structure": {"cell": {"a": 7.494, "b": 7.39, "c": 7.447, "alpha": 71.06, "beta": 66.1, "gamma": 61.7}, "sites": [["Pu", "2i", 0.2077, 0.1366, 0.4994], ["Se", "2i", 0.396, 0.9471, 0.824], ["Se", "2i", 0.4507, 0.2453, 0.6393], ["I", "2i", 0.1968, 0.5683, 0.229], ["Br", "2i", 0.0356, 0.8245, 0.7361]], "relaxed_in": "r²SCAN+rVV10", "starting_structure": "a calculated one from the Open Quantum Materials Database"}, "values": {"magnetic_order": "antiferromagnetic", "kind_of_order_is_decided_in_this_method": true, "net_moment_μB_per_formula_unit": 0.0, "site_moments_μB": {"Pu": [4.32, -4.32], "Se1": [0.11, -0.11], "Se2": [0.12, -0.12], "I": [0.07, -0.07], "Br": [0.04, -0.04]}, "with_spin_orbit": {"sizes_of_spin_moments_μB": {"Pu": 4.09}}, "without_it_on_the_same_k_points": {"sizes_of_spin_moments_μB": {"Pu": 4.32}}, "list_of_orders": [{"order": "the ground state's order (spins opposed in none of the Pu–Pu pairs at 3.86 Å, none at 4.44 Å, none at 4.76 Å and all at 6.84 Å)", "energy_meV_per_magnetic_atom": -2.4}, {"order": "parallel spins", "energy_meV_per_magnetic_atom": 0}, {"order": "spins opposed in none of the Pu–Pu pairs at 3.86 Å, none at 4.44 Å, all at 4.76 Å and all at 6.84 Å", "energy_meV_per_magnetic_atom": 1.3}, {"order": "spins opposed in none of the Pu–Pu pairs at 3.86 Å, all at 4.44 Å, none at 4.76 Å and all at 6.84 Å", "energy_meV_per_magnetic_atom": 2.5}, {"order": "spins opposed in all of the Pu–Pu pairs at 3.86 Å, none at 4.44 Å, none at 4.76 Å and none at 6.84 Å", "energy_meV_per_magnetic_atom": 10.9}]}, "ground_state": {"method": "r²SCAN+rVV10", "program": "dft", "energy_above_hull_meV_per_atom": 28}, "notes_on_the_results": {"notes": ["By their coarse meshes of k-points, the list's energies can be several meV off.", "Spins are parallel out to 4.76 Å, and opposed in all of the Pu–Pu pairs at 6.84 Å and in all at 7.32 Å. The spins form alternating (001) layers, 6.7 Å apart.", "This is the lowest state found from 22 collinear starts. The list's distances and energies, per Pu, are from rougher runs with fewer k-points, on the structure relaxed from parallel spins. With the full k-points, and relaxed only where that promised a gain, this state lies 2.3 meV per Pu below parallel spins. Relaxing this order promised next to no gain, so its structure is the one to which the parallel start relaxed. The list leaves out further states, from +3.0 up.", "The ground state's band edges weren't searched for again with spin–orbit coupling, so its gap with that may be too wide."]}}